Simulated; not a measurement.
{"series": "Te on C's site in 3C-SiC, at each charge, as a scatterer of heat", "what_changes": "the charge", "about": "These values are gathered from the members' own records, and the series may have further members that aren't given here. A pair of members is compared in the methods that have both. The methods disagree on it if two put it in opposite orders, each by more than any stated margin, and it's otherwise too close to tell if one is within that margin. Signs are counted likewise. A percentage is null where the mean size is within the margin. Agreement between methods doesn't show that they're right.", "quantities": [{"quantity": "the thermal resistivity that 1e20 defects per cm³ add at 300 K, in m K/kW", "methods_and_checks": ["Each value is from VASP's force constants in that method, our T-matrix for one defect, and phono3py's Boltzmann equation, with our own sum over the three lowest branches. HSE06 and PBEsol take part of their force constants from r²SCAN, so the three aren't independent. Scattering by free carriers is left out, and for dopants that give them the measured added resistivity is typically four times r²SCAN's. For other impurities r²SCAN's is typically off by a factor of 1.6, either way. Both missed our pass mark of 1.5. Defects nearly always lower the conductivity, so the tally of signs says little here."], "members": [{"member": "a charge of +2", "r²SCAN": 4.32, "HSE06": 4.3, "PBEsol": 4.62}, {"member": "a charge of +1", "r²SCAN": 4.15, "HSE06": 4.21, "PBEsol": 4.55}], "agreement": {"all methods": {"on_each_member's_sign": {"agree": 2, "disagree": 0}, "on_each_pair's_order": {"agree": 1, "disagree": 0}}, "HSE06 against r²SCAN": {"on_each_member's_sign": {"agree": 2, "disagree": 0}, "on_each_pair's_order": {"agree": 1, "disagree": 0}, "mean_difference": 0.02, "mean_absolute_difference_as_percent_of_the_mean_size": 0.9, "mean_absolute_difference_in_changes_between_members_as_percent_of_their_mean_size": 47.1}, "PBEsol against r²SCAN": {"on_each_member's_sign": {"agree": 2, "disagree": 0}, "on_each_pair's_order": {"agree": 1, "disagree": 0}, "mean_difference": 0.35, "mean_absolute_difference_as_percent_of_the_mean_size": 8.3, "mean_absolute_difference_in_changes_between_members_as_percent_of_their_mean_size": 58.8}}}, {"quantity": "the fall in the conductivity, as a mean over directions, at 300 K with 1e20 defects per cm³, in per cent", "methods_and_checks": ["Each value is from VASP's force constants in that method, our T-matrix for one defect, and phono3py's Boltzmann equation, with our own sum over the three lowest branches. HSE06 and PBEsol take part of their force constants from r²SCAN, so the three aren't independent. Scattering by free carriers is left out, and for dopants that give them the measured added resistivity is typically four times r²SCAN's. For other impurities r²SCAN's is typically off by a factor of 1.6, either way. Both missed our pass mark of 1.5. Defects nearly always lower the conductivity, so the tally of signs says little here."], "members": [{"member": "a charge of +2", "r²SCAN": 67.3, "HSE06": 69.0, "PBEsol": 68.1}, {"member": "a charge of +1", "r²SCAN": 66.4, "HSE06": 68.5, "PBEsol": 67.8}], "agreement": {"margin": 1.0, "all methods": {"on_each_member's_sign": {"agree": 2, "disagree": 0}, "on_each_pair's_order": {"agree": 0, "disagree": 0, "too_close_to_tell": 1}}, "HSE06 against r²SCAN": {"on_each_member's_sign": {"agree": 2, "disagree": 0}, "on_each_pair's_order": {"agree": 0, "disagree": 0, "too_close_to_tell": 1}, "mean_difference": 1.9, "mean_absolute_difference_as_percent_of_the_mean_size": 2.8, "mean_absolute_difference_in_changes_between_members_as_percent_of_their_mean_size": null}, "PBEsol against r²SCAN": {"on_each_member's_sign": {"agree": 2, "disagree": 0}, "on_each_pair's_order": {"agree": 0, "disagree": 0, "too_close_to_tell": 1}, "mean_difference": 1.1, "mean_absolute_difference_as_percent_of_the_mean_size": 1.6, "mean_absolute_difference_in_changes_between_members_as_percent_of_their_mean_size": null}}}, {"quantity": "the guest's mean stiffness against being moved alone, as a change in per cent from that of the atom that it replaces", "methods_and_checks": ["Each value is from VASP's force constants in that method, our T-matrix for one defect, and phono3py's Boltzmann equation, with our own sum over the three lowest branches. HSE06 and PBEsol take part of their force constants from r²SCAN, so the three aren't independent. Scattering by free carriers is left out, and for dopants that give them the measured added resistivity is typically four times r²SCAN's. For other impurities r²SCAN's is typically off by a factor of 1.6, either way. Both missed our pass mark of 1.5."], "members": [{"member": "a charge of +2", "r²SCAN": 3.0, "HSE06": 1.0, "PBEsol": -1.0}, {"member": "a charge of +1", "r²SCAN": 0.0, "HSE06": -2.0, "PBEsol": -4.0}], "agreement": {"margin": 2.0, "all methods": {"on_each_member's_sign": {"agree": 0, "disagree": 0, "too_close_to_tell": 2}, "on_each_pair's_order": {"agree": 1, "disagree": 0}}, "HSE06 against r²SCAN": {"on_each_member's_sign": {"agree": 0, "disagree": 0, "too_close_to_tell": 2}, "on_each_pair's_order": {"agree": 1, "disagree": 0}, "mean_difference": -2.0, "mean_absolute_difference_as_percent_of_the_mean_size": null, "mean_absolute_difference_in_changes_between_members_as_percent_of_their_mean_size": 0.0}, "PBEsol against r²SCAN": {"on_each_member's_sign": {"agree": 0, "disagree": 0, "too_close_to_tell": 2}, "on_each_pair's_order": {"agree": 1, "disagree": 0}, "mean_difference": -4.0, "mean_absolute_difference_as_percent_of_the_mean_size": null, "mean_absolute_difference_in_changes_between_members_as_percent_of_their_mean_size": 0.0}}}]}